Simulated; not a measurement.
{"formula": "P4O6S", "space_group": "P2_1/c", "property": "band gap", "method": {"name": "HSE06, without phonons or spin–orbit coupling, but for the values that name the coupling", "program": "dft", "known_error": "In our tests on crystals of molecules or rare-gas atoms, HSE06's gap was 2 to 4.6 eV narrower than our G₀W₀'s and 3.8 narrower than one measured band gap, though 0.3 above one edge of absorption."}, "notes": ["HSE06's band edges were sought on its k-mesh, at points where the ground state's bands lie at or near their edges, and where its own levels pointed to a narrower gap. So a place that symmetry doesn't fix is usually taken from those bands, and is only rough.", "Coordinates of k are in the reciprocal axes of the conventional cell."], "values": {"band_gap_eV": 4.6, "gap_type": "indirect", "valence_top_at": "zone-boundary point k = (0.5, 0, 0)", "conduction_bottom_at": "zone-boundary point k = (0, 0.5, 0)", "least_direct_gap_eV": 4.77, "least_direct_gap_at": "near k = (0.4, 0, −0.04)", "band_gap_with_spin_orbit_eV": 4.6}, "structure": {"cell": {"a": 8.159, "b": 9.072, "c": 9.447, "beta": 89.97}, "sites": [["P", "4e", 0.0276, 0.0427, 0.2705], ["P", "4e", 0.2991, 0.6113, 0.9016], ["P", "4e", 0.3134, 0.2111, 0.3515], ["P", "4e", 0.3264, 0.0053, 0.1094], ["O", "4e", 0.0981, 0.5832, 0.8718], ["O", "4e", 0.1105, 0.1894, 0.3304], ["O", "4e", 0.122, 0.0152, 0.1249], ["O", "4e", 0.3511, 0.0597, 0.4405], ["O", "4e", 0.3633, 0.614, 0.7361], ["O", "4e", 0.3732, 0.1605, 0.192], ["S", "4e", 0.2039, 0.5514, 0.2444]], "relaxed_in": "r²SCAN+rVV10", "starting_structure": "a calculated one from the Materials Project"}, "ground_state": {"method": "r²SCAN+rVV10", "program": "dft", "energy_above_hull_meV_per_atom": 128, "band_gap_eV": 3.7, "magnetic_order": "none"}, "notes_on_the_results": {"notes": ["Spin–orbit coupling doesn't change the gap in r²SCAN on this structure, and so is taken not to change HSE06's."]}, "run_times": {"this_property": ["HSE06 single point with band energies (44 atoms, 8 k-points, bands at 5 k-points): 92 s on 16 vCPUs (Intel Xeon).", "r²SCAN single point (44 atoms, 16 k-points): 13 s on 4 vCPUs (AMD EPYC 9R45).", "r²SCAN single point (44 atoms, 54 k-points): 13 s on 16 vCPUs (AMD EPYC).", "r²SCAN single point with band energies, 4 runs (44 atoms, 16 k-points): from 9 s (bands at 8 k-points) to 26 s (bands at 56 k-points) on 16 vCPUs (AMD EPYC), summing to 73 s.", "r²SCAN+SOC single point with band energies (44 atoms, 16 k-points, with a search for the band edges over many further k-points): 24 s on 16 vCPUs (AMD EPYC).", "Together these used 55 vCPU-minutes.", "Of these, the runs added for a study of the band edges with spin–orbit coupling (methods run: r²SCAN, r²SCAN+SOC) used 30 vCPU-minutes.", "A calculation may also rest on runs that weren't added for it."]}}